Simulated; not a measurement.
{"formula": "Cs3PbIn3Br8", "space_group": "R-3m", "property": "effective masses", "method": {"name": "r²SCAN+rVV10 without spin–orbit coupling or phonons, as the bare bands' conductivity masses, averaged over each edge's carriers at 300 K", "program": "The DFT code and BoltzTraP2 26.3.1", "known_error": "Without spin–orbit coupling, masses in compounds of Tl, Pb, Bi, Po or At can be far off, and in our tests on two lead chalcogenides were about four times the measured ones or more."}, "notes": ["A carrier's mass is the harmonic mean over directions.", "The distance to the next band is the least at one k-point, among the states within 0.1 eV of the edge.", "Spin–orbit coupling on its heavy atoms can change the masses markedly.", "Coordinates of k are in the reciprocal axes of the conventional cell.", "The remaining notes are on the crystal's structure and ground state.", "Without spin–orbit coupling, the gap in r²SCAN+rVV10 of a halide of Tl or Pb is typically about 10% too narrow.", "With spin–orbit coupling a gap in r²SCAN+rVV10 is usually too narrow, so it needn't be nearer the real one than the gap without."], "structure": {"cell": {"a": 9.425, "c": 25.006}, "sites": [["Cs", "9d", 0.5, 0, 0.5], ["Pb", "3a", 0, 0, 0], ["In", "9e", 0.5, 0, 0], ["Br", "6c", 0, 0, 0.2584], ["Br", "18h", 0.1534, 0.8466, 0.0696]], "relaxed_in": "r²SCAN+rVV10", "starting_structure": "a calculated one from the Alexandria database"}, "values": {"electron_mass_mₑ": 0.53, "electron_masses_by_direction_mₑ": {"in the ab plane": 0.42, "along c": 1.1}, "electron_density_of_states_mass_mₑ": 0.56, "effective_density_of_conduction_states_at_300_K_per_cm3": 1e+19, "conduction_bottom_at": "zone-boundary point k = (0, 0, 1.5)", "distance_to_the_next_conduction_band_eV": 0.63, "hole_mass_mₑ": 2.3, "hole_masses_by_direction_mₑ": {"in the ab plane": 2.0, "along c": 3.5}, "hole_density_of_states_mass_mₑ": 3.8, "effective_density_of_valence_states_at_300_K_per_cm3": 1.8e+20, "valence_top_at": "zone-boundary point k = (0.5, 0, 0.5)", "distance_to_the_next_valence_band_eV": 0.04}, "ground_state": {"method": "r²SCAN+rVV10", "program": "dft", "energy_above_hull_meV_per_atom": 89, "magnetic_order": "none"}, "run_times": {"this_property": ["r²SCAN+rVV10 single point with band energies, 5 runs (15 atoms, 16 k-points): from 6 s (bands at 16 k-points) to 44 s (bands at 320 k-points) on 16 vCPUs, summing to 2.2 min.", "BoltzTraP2, band interpolation and Boltzmann transport (15 atoms, 4 bands, 186 irreducible k-points): 2 s on 4 vCPUs (AMD EPYC).", "Together these used 35 vCPU-minutes."]}}